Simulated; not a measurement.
{"formula": "C14H20Co3N22O10", "space_group": "P-1", "property": "effective masses", "method": {"name": "r²SCAN+rVV10 without spin–orbit coupling or phonons, as the bare bands' conductivity masses, averaged over each edge's carriers at 300 K", "program": "The DFT code and BoltzTraP2 26.3.1"}, "notes": ["A carrier's mass is the harmonic mean over directions.", "The distance to the next band is the least at one k-point, among the states within 0.1 eV of the edge.", "A density-of-states mass is that of one band with both spins which would hold as many carriers.", "The moments are held in their order, which a real crystal may have lost at 300 K. Another order, even of nearly the same energy, can halve or double a heavy mass.", "Values are capped at 50 mₑ. A heavier mass is only rough, and the interpolation's noise can make it far too light.", "Coordinates of k are in the reciprocal axes of the conventional cell.", "The remaining notes are on the crystal's structure and ground state.", "r²SCAN makes azides too stable beside N₂. So an azide can seem stable though the real one would release energy by giving off N₂.", "Without a U, the gap in r²SCAN+rVV10 of a compound with moments on an open d shell can be several times too narrow.", "r²SCAN+rVV10 can choose the wrong magnetic order, or give one to a crystal that really has none."], "caution": "Some of these results are doubtful; see the notes after them.", "structure": {"cell": {"a": 8.593, "b": 8.887, "c": 11.675, "alpha": 103.5, "beta": 99.23, "gamma": 116.98}, "sites": [["Co", "1a", 0, 0, 0], ["Co", "2i", 0.1167, 0.8846, 0.2449], ["C", "2i", 0.0474, 0.8763, 0.7516], ["C", "2i", 0.0615, 0.7243, 0.6695], ["C", "2i", 0.1224, 0.8127, 0.4854], ["C", "2i", 0.2354, 0.4893, 0.9415], ["C", "2i", 0.4218, 0.8124, 0.221], ["C", "2i", 0.4306, 0.2697, 0.4288], ["C", "2i", 0.4938, 0.7166, 0.1373], ["O", "2i", -0.0025, 0.0332, 0.2985], ["O", "2i", 0.0829, 0.8919, 0.8635], ["O", "2i", 0.2513, 0.7429, 0.1984], ["O", "2i", 0.3562, 0.08, 0.3957], ["O", "2i", 0.4548, 0.0431, 0.6962], ["N", "2i", 0.0208, 0.7074, 0.5404], ["N", "2i", 0.0247, 0.7525, 0.3684], ["N", "2i", 0.119, 0.3145, 0.9056], ["N", "2i", 0.14, 0.3902, 0.6465], ["N", "2i", 0.1435, 0.4184, 0.5433], ["N", "2i", 0.1648, 0.2621, -0.0012], ["N", "2i", 0.2101, 0.0248, 0.1294], ["N", "2i", 0.303, 0.3957, 0.0886], ["N", "2i", 0.3503, 0.5394, 0.0532], ["N", "2i", 0.3637, 0.0926, 0.1227], ["N", "2i", 0.4897, 0.842, 0.8842], ["H", "2i", 0.0367, 0.4028, 0.324], ["H", "2i", 0.1996, 0.7487, 0.7032], ["H", "2i", 0.2437, 0.5779, 0.8904], ["H", "2i", 0.2585, 0.9279, 0.5306], ["H", "2i", 0.3258, 0.2981, 0.4499], ["H", "2i", 0.4027, 0.2971, 0.8063], ["H", "2i", 0.4464, 0.048, 0.3706], ["H", "2i", 0.4488, 0.6586, 0.4892], ["H", "2i", 0.4442, 0.2009, 0.9169], ["H", "2i", 0.47, 0.3167, 0.3537]], "relaxed_in": "r²SCAN+rVV10", "starting_structure": "a measured one from the Crystallography Open Database"}, "values": {"electron_mass_mₑ": "over 50", "electron_masses_by_direction_mₑ": {"at 10° from b": 41, "at 14° from the normal to the ab plane": "over 50", "at 8° from the normal to the bc plane": "over 50"}, "electron_mass_within_layers_mₑ": "over 50", "electron_density_of_states_mass_mₑ": 9.6, "effective_density_of_conduction_states_at_300_K_per_cm3": 7.5e+20, "conduction_bottom_at": "Γ", "distance_to_the_next_conduction_band_of_its_spin_eV": 0.02, "distance_to_the_conduction_bottom_of_the_other_spin_eV": 0.93, "hole_mass_mₑ": "over 50", "hole_masses_by_direction_mₑ": {"at 6° from c": "over 50", "at 18° from a": "over 50", "at 13° from the normal to the ac plane": "over 50"}, "hole_mass_within_layers_mₑ": "over 50", "hole_density_of_states_mass_mₑ": 11, "effective_density_of_valence_states_at_300_K_per_cm3": 9.6e+20, "valence_top_at": "zone-boundary point k = (0.5, −0.5, 0.5)", "distance_to_the_next_valence_band_of_its_spin_eV": 0.1, "distance_to_the_valence_top_of_the_other_spin_eV": 0.19}, "ground_state": {"method": "r²SCAN+rVV10", "program": "dft", "energy_above_hull_meV_per_atom": 296, "magnetic_order": "ferromagnetic", "kind_of_order_is_decided_in_this_method": false}, "notes_on_the_results": {"notes": ["Electrons, whose edge lies at Γ: 40.9 mₑ at 10° from b, 110 at 14° from the normal to the ab plane and 310 at 8° from the normal to the bc plane, with a harmonic mean of 82. Within the layers the mass runs from 41.1 mₑ at 9° from b to 110 at 20° from the normal to the ab plane, with a harmonic mean of 60, or 45.1 with the heavier counted as 50. Their density-of-states mass, that of one band with both spins which would hold as many carriers as all their valleys do, is 9.61 mₑ. At the edge's own wavevector, the next band of its spin lies 0.11 eV higher. Among the states within 0.1 eV of the edge, that vertical distance falls to about 0.02 eV. The other spin's edge lies about 0.93 eV higher.", "Holes, whose edge lies at the zone-boundary point k = (0.5, −0.5, 0.5): 160 mₑ at 6° from c, 340 at 18° from a and 950 at 13° from the normal to the ac plane, with a harmonic mean of 290. Within the layers the mass runs from 160 mₑ at 3° from c to 510 at 16° from b, with a harmonic mean of 240. Their density-of-states mass, that of one band with both spins which would hold as many carriers as all their valleys do, is 11.3 mₑ. At the edge's own wavevector, the next band of its spin lies 0.13 eV lower. Among the states within 0.1 eV of the edge, that vertical distance falls to about 0.10 eV. The other spin's edge lies about 0.19 eV lower.", "HSE06 puts the valence top at zone-boundary point k = (0.5, −0.5, 0), so the holes' masses may differ from these.", "The gap of these bands, 1.48 eV, is well under HSE06's, 3.77, but HSE06 can overstate the gaps of such compounds, so either may be the nearer.", "The remaining notes are on the crystal's structure and ground state.", "The magnetic order is undecided, since the lowest states are too close to rank with confidence."], "on_the_method": {"known_error": "We have no test on magnets or on bands as narrow as its electrons' and holes', whose masses depend strongly on the functional, and whose real carriers often hop as small polarons."}}, "run_times": {"this_property": ["r²SCAN+rVV10 single point with band energies, 4 runs (69 atoms, 64 k-points, spin-polarised): from 1.9 min (bands at 40 k-points) to 5.0 min (bands at 320 k-points) on 16 vCPUs (AMD EPYC), summing to 13 min.", "BoltzTraP2, band interpolation and Boltzmann transport (69 atoms, 10 bands, 46 irreducible k-points): 3 s on 4 vCPUs (AMD EPYC).", "Together these used 3.6 vCPU-hours."]}}